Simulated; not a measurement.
{"formula": "SrCa2MoN4", "space_group": "Pbca", "property": "refractive index and optical absorption", "method": {"name": "r²SCAN by independent particles, moved to HSE06's gap, without excitons, local fields, phonons or spin–orbit coupling", "program": "dft", "known_error": "In our tests on 54 crystals with direct gaps over 1.2 eV, it missed the refractive index measured below the gap by 3% on average, while Abbe numbers were about a quarter too high, and absorption near the edge was often only half the measured."}, "notes": ["The onsets share the error of HSE06's gap. In our tests on 150 semiconductors to which it gave 1 to 4 eV, HSE06 missed the measured gap by 0.3 eV on average, and was up to about 1 eV too narrow in ionic ones.", "Coordinates of k are in the reciprocal axes of the conventional cell.", "The remaining notes are on the crystal's structure and ground state.", "The gap in r²SCAN is typically 20 to 30% too narrow, by our tests."], "values": {"refractive_index_at_long_wavelengths": 2.33, "electronic_permittivity": 5.43, "refractive_index_at_589_nm": 2.46, "refractive_index_at_589_nm_by_polarisation": {"along a": 2.44, "along b": 2.46, "along c": 2.47}, "birefringence_at_long_wavelengths": 0.026, "birefringence_at_589_nm": 0.03, "abbe_number": 14, "onset_of_direct_absorption_at_1_per_μm_eV": 3.52, "onset_above_band_gap_eV": 0.07, "onset_of_direct_absorption_at_10_per_μm_eV": 3.66, "direct_absorption_at_589_nm_per_μm": 0, "efficiency_of_an_ideal_solar_cell_0.5_μm_thick_by_direct_absorption_percent": 1.2}, "structure": {"cell": {"a": 9.259, "b": 11.297, "c": 10.113}, "sites": [["Sr", "8c", 0.1895, 0.1181, 0.2223], ["Ca", "8c", 0.0279, 0.102, 0.6224], ["Ca", "8c", 0.1312, 0.6386, 0.5324], ["Mo", "8c", 0.1918, 0.1118, 0.8985], ["N", "8c", 0.0541, 0.0041, 0.8392], ["N", "8c", 0.1065, 0.2309, 0.9984], ["N", "8c", 0.1826, 0.527, 0.0066], ["N", "8c", 0.2062, 0.6733, 0.757]], "relaxed_in": "r²SCAN", "starting_structure": "a guess, made by putting other elements into another crystal's structure, and relaxing or resizing it with learned potentials"}, "ground_state": {"method": "r²SCAN", "program": "dft", "energy_above_hull_meV_per_atom": 0, "magnetic_order": "none"}, "notes_on_the_results": {"notes": ["Every transition is moved up by 0.68 eV, which makes the least direct gap 3.46 eV, as in HSE06. That is also its band gap, to within 0.02 eV.", "The transition across r²SCAN's least direct gap, at a point near k = (0, 0.22, 0), is forbidden or nearly so: its Kane energy 2|p|²/m is under 0.01 eV. The first transition at that point whose mean Kane energy is 1 eV or more lies 0.58 eV higher.", "The polarisations' onsets lie close together: their spread, from where one reaches 1 per μm to where all do, is 0.03 eV.", "Up to 10 eV, the mean ε₂, smoothed by 0.1 eV, has a peak of 6.9 at 7.2 eV."]}, "run_times": {"this_property": ["HSE06 single point with band energies (64 atoms, 4 k-points, bands at 6 k-points): 58 s on 32 vCPUs (Intel Xeon).", "r²SCAN single point with independent-particle optics (64 atoms, 3×3×3 k-mesh, 629 bands, k·p interpolation between the k-points): 93 s on 16 vCPUs (AMD EPYC).", "r²SCAN single point with independent-particle optics (64 atoms, 3×3×3 k-mesh, 1 k-point for the optics, 266 empty bands): 71 s on 16 vCPUs (Intel Xeon).", "Together these used 75 vCPU-minutes."]}}